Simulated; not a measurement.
{"formula": "La3Cu9Ga2", "space_group": "Immm", "property": "orbital make-up of the electronic states", "method": {"name": "r²SCAN, with Löwdin's projections of the states", "program": "our DFT code", "known_error": "In our tests on 61 crystals, our DFT code and VASP agreed within 0.05 eV on a centre and 1 point on a share nine times in ten, but another choice of orbitals often changes a share by 10 to 60% of itself, and typically moves a centre by 0.1 eV, or by 0.3 for an early metal's d and 0.7 for a metal's p."}, "notes": ["Our DFT code projects the states on free atoms' orbitals, made orthogonal by Löwdin's method, and our own script averages over energy, so counts and shares are approximate.", "A shell's centre is the mean energy of the middle 80% of its filled states, over all its element's atoms, and its marks are the means around their 10% and 90% points. Its count includes its share of the bonds, so a formally empty shell has one too.", "Energies are from the Fermi level, and states are counted down to −12 eV, or −17 for La 5d, Ga 4s and Ga 4p. A shell may have gaps between its marks, so its centre is a mean and needn't be a level. Weight in a distant band can pull a mark far out, and the centre too.", "Densities of states are of both spins, and are converged to about 5%, except beside narrow peaks and in dips. Those at the Fermi level are averaged over about 0.1 eV, so beside a steep edge they take in its tail.", "The rest of the states lies in shells that aren't named, such as most elements' outer s, or in no orbital, as between the atoms. Most metals' empty p shells aren't projected on, so their neighbours' counts and shares take in part of that weight.", "The d shell of La is wide enough to take in part of the neighbours' states, so its weight in the filled states and at the Fermi level can be too high.", "The f shell of La is empty in the free atom, so its count is mixed in from other states, and its weight in the filled states and at the Fermi level depends much on the projection."], "values": {"filled_shells": {"La 5d": {"electrons_per_atom": 2.5, "centre_eV": -2.52, "lower_mark_eV": -5.4, "upper_mark_eV": -0.3}, "La 4f": {"electrons_per_atom": 0.2, "centre_eV": -1.91, "lower_mark_eV": -4.0, "upper_mark_eV": -0.2}, "Cu 3d": {"electrons_per_atom": 9.7, "centre_eV": -3.13, "lower_mark_eV": -4.0, "upper_mark_eV": -2.2}, "Ga 4s": {"electrons_per_atom": 1.3, "centre_eV": -6.57, "lower_mark_eV": -8.6, "upper_mark_eV": -1.5}, "Ga 4p": {"electrons_per_atom": 2.6, "centre_eV": -3.07, "lower_mark_eV": -6.0, "upper_mark_eV": -0.4}}, "states_at_the_fermi_level_per_eV_per_atom": 0.51, "mean_states_per_eV_per_atom_in_ranges_from_the_fermi_level": {"−1.5 to 0 eV": 0.45, "−0.3 to 0 eV": 0.49, "0 to 0.3 eV": 0.46, "0 to 1.5 eV": 0.56}, "shares_at_the_fermi_level_percent": {"La 5d": 36, "Ga 4p": 19, "Cu 3d": 12, "La 4f": 5, "Ga 4s": 1, "the rest": 28}, "states_at_the_fermi_level_per_eV_per_atom_of_its_element": {"La 5d": 0.85, "La 4f": 0.11, "Cu 3d": 0.092, "Ga 4s": 0.044, "Ga 4p": 0.68}}, "structure": {"cell": {"a": 4.246, "b": 8.749, "c": 13.074}, "sites": [["La", "2a", 0, 0, 0], ["La", "4i", 0, 0, 0.2915], ["Cu", "2d", 0.5, 0, 0.5], ["Cu", "8l", 0, 0.2874, 0.1258], ["Cu", "8l", 0, 0.3515, 0.3385], ["Ga", "4h", 0, 0.1886, 0.5]], "relaxed_in": "r²SCAN", "starting_structure": "a calculated one from the Alexandria database"}, "ground_state": {"method": "r²SCAN", "program": "our DFT code", "energy_above_hull_meV_per_atom": 70, "magnetic_order": "none"}, "notes_on_the_results": {"notes": ["Within 1.5 eV of the Fermi level the density of states, per eV and atom and averaged over about 0.1 eV, is highest (0.69) at +1.35 eV. Within 1.5 eV of the Fermi level it is lowest (0.36) at −1.00 eV."]}, "run_times": {"this_property": ["Our DFT code, r²SCAN single point with density of states (14 atoms, 9×9×9 k-mesh, 17×17×17 k-mesh for the density of states): 3.8 min on 16 vCPUs (Intel Xeon)."]}}